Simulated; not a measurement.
{"formula": "GdCu2O4", "space_group": "I4_1/a", "property": "orbital make-up of the electronic states", "method": {"name": "r²SCAN, with Löwdin's projections of the states", "program": "our DFT code", "known_error": "In our tests on 61 crystals, our DFT code and VASP agreed within 0.05 eV on a centre and 1 point on a share nine times in ten, but another choice of orbitals often changes a share by 10 to 60% of itself, and typically moves a centre by 0.1 eV, or by 0.3 for an early metal's d and 0.7 for a metal's p."}, "notes": ["Our DFT code projects the states on free atoms' orbitals, made orthogonal by Löwdin's method, and our own script averages over energy, so counts and shares are approximate.", "A shell's centre is the mean energy of the middle 80% of its filled states, over all its element's atoms, and its marks are the means around their 10% and 90% points. Its count includes its share of the bonds, so a formally empty shell has one too.", "What a shell has below the lowest energy that is counted, as in the 2s bands of N, O and F, is left out, so its count can be short.", "r²SCAN puts Gd's filled 4f states about 3 eV too high, and its empty ones too low.", "Energies are from the valence-band top, and states are counted down to −12 eV. A shell may have gaps between its marks, so its centre is a mean and needn't be a level. Weight in a distant band can pull a mark far out, and the centre too.", "The shares of the highest filled and the lowest empty state are means over any states that are degenerate with them. Those within 0.3 eV can differ, since a flatter band nearby can outweigh that state.", "The rest of the states lies in shells that aren't named, such as most elements' outer s, or in no orbital, as between the atoms. Most metals' empty p shells aren't projected on, so their neighbours' counts and shares take in part of that weight.", "The d shell of Gd is wide enough to take in part of the neighbours' states, so its weight in the filled states can be too high.", "These states are calculated without spin–orbit coupling, which would split Gd 4f.", "The remaining notes are on the crystal's structure and ground state.", "r²SCAN can choose the wrong magnetic order, or give one to a crystal that really has none."], "caution": "The crystal's structure or ground state is in some doubt; see the notes after the results.", "values": {"filled_shells": {"Gd 5d": {"electrons_per_atom": 1.2, "centre_eV": -3.8, "lower_mark_eV": -6.1, "upper_mark_eV": -1.4}, "Gd 4f": {"electrons_per_atom": 7.1, "centre_eV": -3.15, "lower_mark_eV": -3.6, "upper_mark_eV": -2.7}, "Cu 3d": {"electrons_per_atom": 9.1, "centre_eV": -3.14, "lower_mark_eV": -5.6, "upper_mark_eV": -1.3}, "O 2p": {"electrons_per_atom": 5.0, "centre_eV": -3.46, "lower_mark_eV": -5.9, "upper_mark_eV": -1.2}}, "shares_within_0.3_eV_of_the_valence_band_top_percent": {"O 2p": 54, "Cu 3d": 37, "Gd 5d": 3, "Gd 4f": 1, "the rest": 5}, "shares_within_0.3_eV_of_the_conduction_band_bottom_percent": {"O 2p": 49, "Cu 3d": 41, "Gd 5d": 3, "Gd 4f": 1, "the rest": 7}, "shares_of_the_highest_filled_state_percent": {"O 2p": 58, "Cu 3d": 35, "Gd 5d": 2, "Gd 4f": 1, "the rest": 4}, "shares_of_the_lowest_empty_state_percent": {"O 2p": 46, "Cu 3d": 42, "Gd 5d": 2, "Gd 4f": 1, "the rest": 8}}, "structure": {"origin_choice": 2, "cell": {"a": 5.692, "c": 9.613}, "sites": [["Gd", "4a", 0, 0.25, 0.125], ["Cu", "8d", 0, 0, 0.5], ["O", "16f", 0.145, 0.0365, 0.3238]], "relaxed_in": "r²SCAN", "starting_structure": "a calculated one from the Alexandria database"}, "ground_state": {"method": "r²SCAN", "program": "our DFT code", "energy_above_hull_meV_per_atom": 0, "magnetic_order": "antiferromagnetic", "kind_of_order_is_decided_in_this_method": false}, "notes_on_the_results": {"notes": ["The remaining notes are on the crystal's structure and ground state.", "The magnetic order is undecided, since the runs disagree on how the lowest states rank.", "In its magnetic order, a distortion strains the crystal by up to 1.7% and shifts atoms by up to 0.05 Å, which is averaged out in the structure that is given.", "Without a U, the gap in r²SCAN of a compound with moments on an open d shell can be several times too narrow."]}, "run_times": {"this_property": ["Our DFT code, r²SCAN single point with density of states (14 atoms, 6×6×6 k-mesh, 12×12×12 k-mesh for the density of states, spin-polarised): 5.0 min on 16 vCPUs (AMD EPYC)."]}}